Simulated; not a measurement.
{"formula": "Y6MgZn5", "space_group": "Immm", "property": "electric field gradients and quadrupole couplings", "method": {"name": "r²SCAN", "program": "dft", "known_error": "In our tests on 74 crystals, 83 quadrupole couplings of various elements lay typically 10% from the measured ones, and within 25% four times in five, though small ones can be far off."}, "caution": "Some of these results are doubtful; see the notes after them.", "values": {"sites": null}, "structure": {"cell": {"a": 5.085, "b": 7.204, "c": 15.288}, "sites": [["Y", "4g", 0, 0.2627, 0], ["Y", "8l", 0, 0.2442, 0.3286], ["Mg", "2b", 0, 0.5, 0.5], ["Zn", "2c", 0.5, 0.5, 0], ["Zn", "4i", 0, 0, 0.1558], ["Zn", "4j", 0.5, 0, 0.3346]], "relaxed_in": "r²SCAN", "starting_structure": "a calculated one from the Alexandria database"}, "ground_state": {"method": "r²SCAN", "program": "dft", "energy_above_hull_meV_per_atom": 9, "magnetic_order": "none"}, "notes_on_the_results": {"notes": ["The gradients are for atoms at rest. Vzz is the tensor's principal value of largest size, in 10²¹ V/m², and η its asymmetry. C_Q is the size of eQVzz/h, for ⁶⁷Zn, which has spin 5/2 and Q = +122 mb (Stone, IAEA, INDC(NDS)-0833, 2021). A site's number counts its element's sites in the structure's order. None is given as a value, since a gradient at Zn didn't settle.", "At Zn1, Vzz = −1.24 along b and η = 0.02, so ⁶⁷Zn has C_Q = 3.67 MHz and its highest NQR line at 1.10 MHz.", "At Zn2, Vzz = +0.96 along b and η = 0.47, so ⁶⁷Zn has C_Q = 2.83 MHz and its highest NQR line at 0.818 MHz.", "The gradient at Zn3 didn't settle, since its Vzz of about −0.15 changes by 0.05 on a coarser mesh of k-points.", "Vzz at other sites: Y1 −1.24, Y2 +0.60, Mg −0.18.", "At another element's site that isn't called unsure, a coarser mesh of k-points may change the gradient by up to a quarter, or by 0.04 × 10²¹ V/m² where it is small."]}, "run_times": {"this_property": ["r²SCAN single point with electric field gradients, 2 runs (12 atoms): 13 s (320 k-points) and 16 s (648 k-points) on 16 vCPUs (AMD EPYC)."]}}